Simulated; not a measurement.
{"formula": "V6GeP", "space_group": "Pm-3", "property": "Bader charges", "method": {"name": "r²SCAN, with Bader's analysis of the density", "program": "our DFT code", "known_error": "In our tests on over 100 crystals, our DFT code's and VASP's mean charges of an element differed by 0.01 e in the median, and by about 0.3 e at most, in perchlorates, where our DFT code's match a calculation with all the electrons."}, "notes": ["A Bader charge is not an oxidation state: in a salt it's usually smaller, and in an alloy it also counts how the atoms share the space.", "Our own script averages the atoms' charges, and gives any maximum of the density on a bond between two like atoms of a non-metal or metalloid to those atoms.", "Electrons between the atoms, as in an electride, count as an atom's unless the density has a maximum there."], "values": {"mean_charges_e": {"V": 0.51, "Ge": -1.42, "P": -1.64}, "mean_basin_volumes_Å3": {"V": 11.1, "Ge": 17.7, "P": 17.4}}, "structure": {"cell": {"a": 4.668}, "sites": [["V", "6f", 0.2575, 0, 0.5], ["Ge", "1a", 0, 0, 0], ["P", "1b", 0.5, 0.5, 0.5]], "relaxed_in": "r²SCAN", "starting_structure": "a calculated one, made by putting other elements into a structure from the Materials Project or the Crystallography Open Database and relaxing it with the learned potential PET-OMat"}, "ground_state": {"method": "r²SCAN", "program": "our DFT code", "energy_above_hull_meV_per_atom": 13, "magnetic_order": "none"}, "run_times": {"this_property": ["Our DFT code, r²SCAN single point with Bader charges (8 atoms, 864 k-points): 16 s on 4 vCPUs (AMD EPYC)."]}}